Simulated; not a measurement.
{"formula": "YAl3N4", "space_group": "Cm", "property": "a dopant's or impurity's charge states, levels and formation energy", "of": {"defect": "Ge on Y's site"}, "series": ["Guests on Y's site in YAl3N4 (Cm)", "Ge on Y's site in different crystals"], "results": {"r²SCAN": {"method": {"name": "r²SCAN supercell at one k-point, searched from several starting structures in PBEsol, corrected for its size, and set against HSE06's band edges, with the energies of the states that are stable or nearly so from a larger supercell of 144 atoms", "program": "VASP 6.6.1 for the supercells and the alignment of the band edges, and our DFT code for the host's permittivities, gap in HSE06 and competing phases, with our own scripts for the search, the relaxations and the size correction", "known_error": "As it's run here, 16 levels of single donors were 0.12 eV from measured ones on average, or 39% of their mean depth. It gave no value for 4 more, which may be the harder ones. The tests of the method as it's run here weren't blind: the calculation, and our rules for which values count, were refined after results on those cases had been seen, though nothing was fitted to them. With earlier builds and no larger supercell, a blind test missed our pass mark on 20 donors, whose depths were 0.15 eV from measured ones on average (75% of the mean depth). Formation energies were checked only for 8 interstitial 3d metals in Si, and were 0.43 eV (16%) from measured ones on average, and mostly too low.", "formation_energies": "They are VASP's, all lowered by 0.08 eV, which is our DFT code's difference from it on single points at a charge of +1, each with its own elements. That is because VASP's PAW files here are lighter."}, "values": {"host_band_gap_in_HSE06_eV": 3.71, "stable_charges": [1, 0], "transition_levels": [{"charges": "+1/0", "rests_on": "a hydrogen-like model with r²SCAN's band mass", "above_valence_band_eV": 3.67, "below_conduction_band_eV": 0.04, "kind": "shallow donor"}], "formation_energy_with_fermi_level_at_valence_band_top_eV": {"+1": -3.94, "0": -0.27}, "formation_energy_with_fermi_level_in_mid_gap_eV": -2.09, "growth_for_these_energies": {"favours_the_defect": "most", "chemical_potentials_from_elements_at_0_K_eV": {"Ge": 0.0, "Y": -2.89}, "in_equilibrium_with": ["the phases into which the crystal would decompose, in its place", "elemental Ge", "N₂ gas at 1000 K and 1 bar", "solid YN from the Materials Project"]}}, "bader_charges": {"method": "Bader's partition of r²SCAN's density in our DFT code, on VASP's structures and spins, in units of e. They are usually much smaller than formal charges.", "by_the_cell's_charge": {"+1": {"guest": 2.02, "atom_that_it_replaces": 1.93, "nearest_neighbours": [{"element": "N", "count": 4, "mean_charge": -2.13, "in_the_perfect_crystal": -2.27}]}}}, "second_code": {"method": "Our DFT code repeated the stable states in r²SCAN as single points on VASP's structures and spins, with its own PAW files and its own energies of the elements. It then searched each for a lower electronic state, with the spin free and the atoms held. The structures, the band edges, any change in a larger supercell and any hydrogen-like estimate are taken from the first calculation, so those aren't checked.", "formation_energy_from_the_elements_in_mid_gap": {"VASP_eV": 0.88, "dft_eV": 0.8, "difference_as_percent": -9.0}, "search_by_charge": {"+1": "It found no state more than 0.05 eV lower."}}}, "HSE06": {"method": {"name": "HSE06 supercell at one k-point, with the atoms relaxed from where r²SCAN left them after a search in PBEsol, and corrected for its size, with r²SCAN's changes of energy in a larger supercell of 144 atoms", "program": "Our DFT code, after the semilocal runs in VASP 6.6.1, with our own scripts for the search, the relaxations and the size correction", "known_error": "As it's run here, 19 levels of single donors were 0.10 eV from measured ones on average, or 32% of their mean depth. It gave no value for 1 more, which may be the harder ones. The tests of the method as it's run here weren't blind: the calculation, and our rules for which values count, were refined after results on those cases had been seen, though nothing was fitted to them. With an earlier build of VASP, no larger supercell and the atoms held, a blind test missed our pass mark on 20 donors, whose depths were 0.13 eV from measured ones on average (59% of the mean depth)."}, "values": {"host_band_gap_eV": 3.73, "stable_charges": [1, 0], "transition_levels": [{"charges": "+1/0", "rests_on": "a hydrogen-like model with r²SCAN's band mass", "above_valence_band_eV": 3.69, "below_conduction_band_eV": 0.04, "kind": "shallow donor"}]}}, "DD-RSH-CAM": {"method": {"name": "DD-RSH-CAM supercell at one k-point, with the atoms relaxed from where r²SCAN left them after a search in PBEsol, and corrected for its size, with r²SCAN's changes of energy in a larger supercell of 144 atoms", "program": "Our DFT code, after the semilocal runs in VASP 6.6.1, with our own scripts for the search, the relaxations and the size correction", "known_error": "As it's run here, 20 levels of single donors were 0.15 eV from measured ones on average, or 50% of their mean depth, and mostly too deep. The tests of the method as it's run here weren't blind: the calculation, and our rules for which values count, were refined after results on those cases had been seen, though nothing was fitted to them. With an earlier build of VASP, no larger supercell and the atoms held, a blind test missed our pass mark on 17 donors, whose depths were 0.19 eV from measured ones on average (79% of the mean depth)."}, "values": {"host_band_gap_eV": 4.26, "stable_charges": [1, 0], "transition_levels": [{"charges": "+1/0", "rests_on": "a hydrogen-like model with r²SCAN's band mass", "above_valence_band_eV": 4.22, "below_conduction_band_eV": 0.04, "kind": "shallow donor"}]}}}, "agreement": "The functionals r²SCAN, HSE06 and DD-RSH-CAM agree that this defect can turn positive (a donor level), and that it is stable at a charge of +1 and 0. A level counts here however deep it is, and needn't dope the crystal. The one level that can be compared is (+1/0): r²SCAN, HSE06 and DD-RSH-CAM make it shallow by the same hydrogen-like model, and differ by under 1% of the gap. These results aren't independent: the hybrids start from r²SCAN's structures and spins, or from each other's, and try no other charge, and r²SCAN takes HSE06's band edges.", "formation_energy_from_the_elements_in_mid_gap": {"about": "The guest comes from its element at 0 K, and any atom that it replaces returns to its own, so no compound limits their chemical potentials. The Fermi level is in the middle of HSE06's gap, and each method has its own lowest charge there. The elements have r²SCAN's structures and magnetic orders in each method, but for weak moments and moves worth under 0.05 eV, and any change that r²SCAN found in a larger supercell is added in each. Unless it's noted otherwise, the r²SCAN and rev-vdW-DF2 values are VASP's, shifted by our DFT code's difference from it on single points in r²SCAN. The HSE06 value comes from the same code and supercells as its levels, with no dispersion forces. The rev-vdW-DF2 value comes from single points in VASP on r²SCAN's structures and spins, at each charge within 0.5 eV of the lowest in r²SCAN. HSE06's and rev-vdW-DF2's formation energies haven't been checked against measurements. HSE06's value rests on elemental Y, and a hybrid is poorly suited to a metal with partly filled d bands.", "r²SCAN": {"program": "VASP, shifted towards our DFT code", "charge": 1, "energy_eV": 0.8}, "HSE06": {"program": "our DFT code", "charge": 1, "energy_eV": 0.78, "by_charge_with_fermi_level_at_valence_band_top_eV": {"+1": -1.08}}, "rev-vdW-DF2": {"program": "VASP, shifted towards our DFT code", "charge": 1, "energy_eV": 0.86}, "agreement": {"on_the_sign": "they agree", "spread_eV": 0.08, "spread_as_percent_of_the_mean_size": 10}}, "explaining_quantities": {"about": "These are for the first supercell, and the charges that came out stable, except those whose energy is only an estimate. Each functional relaxes from the last one's structure, and stops once it's predicted to gain under 8 meV more (16 in r²SCAN, after its first step), so distances may be a few hundredths of an Å off its own minimum, or still the last one's. One k-point can split bonds that should be equal, by as much as 6% for a soft centre in a narrow gap, and so a splitting of that size doesn't show a real distortion. A guest's move off its site may be false too. Orbitals are Kohn–Sham ones at the supercell's one k-point, which misses the band edges, and count from that functional's own valence-band top with no correction for the cell's charge, so they aren't transition levels. The nearest atoms needn't all be bonded.", "host_band_edges_on_r²SCAN's_structure_with_the_mean_potentials_aligned": {"r²SCAN": {"valence_band_top_eV": 0.0, "conduction_band_bottom_eV": 2.99}, "HSE06": {"valence_band_top_eV": -0.67, "conduction_band_bottom_eV": 3.04}}, "host_static_permittivity_in_r²SCAN_principal_values": [9.7, 9.8, 11.6], "r²SCAN": {"moments_and_shares": "within VASP's atomic spheres", "nearest_atoms_of_the_replaced_atom_Å": {"N": [2.13, 2.13, 2.2, 2.21]}, "by_charge": {"+1": {"nearest_atoms_Å": {"N": [1.86, 1.86, 1.92, 1.92]}, "guest_off_its_site_Å": 0.04, "largest_move_of_a_host_atom_Å": 0.3, "the_cell's_moment_μB": 0, "highest_filled_orbital": {"eV": -0.09, "percent_on_the_guest": 0}, "lowest_empty_orbital": {"eV": 3.73, "percent_on_the_guest": 2}}}}, "HSE06": {"moments_and_shares": "Hirshfeld's and Voronoi's, in our DFT code", "nearest_atoms_of_the_replaced_atom_Å": {"N": [2.12, 2.12, 2.19, 2.21]}, "by_charge": {"+1": {"nearest_atoms_Å": {"N": [1.84, 1.84, 1.91, 1.91]}, "guest_off_its_site_Å": 0.04, "largest_move_of_a_host_atom_Å": 0.31, "the_cell's_moment_μB": 0, "highest_filled_orbital": {"eV": -0.08, "percent_on_the_guest": 0}, "lowest_empty_orbital": {"eV": 4.53, "percent_on_the_guest": 1}}}}, "DD-RSH-CAM": {"moments_and_shares": "Hirshfeld's and Voronoi's, in our DFT code", "nearest_atoms_of_the_replaced_atom_Å": {"N": [2.12, 2.12, 2.19, 2.21]}, "by_charge": {"+1": {"nearest_atoms_Å": {"N": [1.84, 1.84, 1.9, 1.91]}, "guest_off_its_site_Å": 0.04, "largest_move_of_a_host_atom_Å": 0.31, "the_cell's_moment_μB": 0, "highest_filled_orbital": {"eV": -0.08, "percent_on_the_guest": 0}, "lowest_empty_orbital": {"eV": 5.14, "percent_on_the_guest": 1}}}}}, "structure": {"host": {"relaxed_in": "r²SCAN", "relaxed_by": "our DFT code", "cell": {"a": 11.845, "b": 3.271, "c": 5.736, "beta": 118.34}, "sites": [["Y", "2a", 0, 0, 0], ["Al", "2a", 0.2359, 0, 0.8852], ["Al", "2a", 0.4979, 0, 0.4855], ["Al", "2a", 0.7508, 0, 0.414], ["N", "2a", 0.053, 0, 0.6809], ["N", "2a", 0.3036, 0, 0.2896], ["N", "2a", 0.5731, 0, 0.2669], ["N", "2a", 0.7878, 0, 0.784]], "starting_structure": "an ordered model of a disordered alloy, made by putting other elements into a structure from the Materials Project or the Crystallography Open Database and relaxing it with the learned potential PET-OMat"}, "defect_in_r²SCAN": {"supercell_vectors_Å": [[0.0, -9.812, 0.0], [9.133, 0.0, 5.029], [-8.634, -4.906, 5.067]], "the_16_nearest_atoms_from_the_guest_by_charge_Å": {"+1": [["N", 0.17, -1.41, 1.2], ["N", 0.17, 1.41, 1.19], ["N", -1.66, 0.01, -0.95], ["N", 1.35, 0.01, -1.37], ["Al", 3.12, 0.0, -0.49], ["Al", -1.31, -1.58, 2.41], ["Al", -1.31, 1.59, 2.41], ["Al", -1.26, 0.0, -2.93], ["Al", 1.89, -1.58, 2.06], ["Al", 1.89, 1.58, 2.05], ["Y", 0.05, -3.23, 0.0], ["Al", -2.73, -1.65, -0.52], ["Y", 0.05, 3.23, 0.0], ["Al", -2.73, 1.66, -0.52], ["N", 2.91, 0.0, 1.5], ["Al", 1.36, -1.64, -2.54]]}}}, "notes": {"on all the methods": ["Charges from +1 to −1 were calculated, in a supercell of 72 atoms whose images lie 9.8 Å apart. There, at one mean-value k-point, away from Γ, VASP relaxed 20 defect structures with PBEsol, and then, with r²SCAN, the best at each charge that the defect held. A relaxation stops, often at its first step in the second functional, once it is predicted to gain under 4 meV more in the first or 8 meV in the second (16 after its first step), and that gain is counted. One that runs out of steps may have up to 50 meV left. The size correction (after Kumagai and Oba) uses a static permittivity of 9.7 to 11.6 by axis. Of the structures in PBEsol, 4 began from random distortions, at a charge of +1. Where PBEsol left other forms near the best there, the lowest few were relaxed in r²SCAN too. Last, two in PBEsol began from the best structure of a nearby charge. That stage found no clearly lower state that is counted.", "Only the nearest neighbours are listed, so longer bonds may be left out.", "Every value leaves out spin–orbit coupling, which in r²SCAN hardly changes the host's gap.", "The host was relaxed with its symmetry kept. On a coarser k-mesh that both codes took, VASP's gap with the supercell's PAW files differs from our DFT code's in HSE06 by −0.021 eV (−0.6%), and in DD-RSH-CAM by −0.032 eV (−0.8%).", "DD-RSH-CAM's share of exact exchange comes from the electronic permittivity in r²SCAN, and wasn't made self-consistent. Fitted to the screening in the random-phase approximation on r²SCAN's bands, its inverse range is 1.39 Å⁻¹.", "The search can still miss a lower structure. In 91 settled defects of a random sample, twelve further random starting structures at each charge that they held lowered the least energy at some Fermi level by over 0.1 eV in 11, in r²SCAN's first supercell. The median of those falls was 0.4 eV (17% of the gap), and the largest 1.9 eV. Counting unstable charges too, 27 of 424 states fell by over 0.1 eV. This record's values include no such further random structures.", "To scale any error here, 0.1 eV is 2.7% of this crystal's gap in HSE06. The tests and other runs of ours that the methods' notes cite mostly used earlier builds of the programs."], "on r²SCAN": ["Its formation energy is below zero at every Fermi level, so either the crystal takes up this defect in bulk, or a competing phase that would limit it isn't listed.", "Aligned by the mean electrostatic potential, HSE06's valence-band top lies 0.67 eV below r²SCAN's, and its conduction-band bottom 0.05 eV above r²SCAN's, whose gap is 2.99 eV with the supercell's settings. Unless it is said below, a deep level stays put while those edges move, so its depth changes by that edge's shift.", "With r²SCAN, VASP also relaxed the states that are stable or nearly so in a larger supercell, of 144 atoms whose images lie 12.4 Å apart, and corrected them likewise. That changed their energies by −0.05 eV at +1. The results include those changes, while the structures are the first cell's. Any other charge takes the change of the nearest one that was repeated. Counting from the valence-band top, the first cell alone gave (+1/0) shallow, about 0.037 eV from the conduction-band bottom by a hydrogen-like model.", "The level (+1/0) is shallow: no deeper state of its electron was found by a search that began in PBEsol, and a hydrogen-like model with a calculated band mass of 0.29 free-electron masses binds it by roughly 0.037 eV.", "At a charge of +1, it has 4 N at 1.86 to 1.92 Å, where Y had 4 N at 2.12 to 2.21 Å.", "These energies put the crystal 276 meV per atom above its competing phases of other formulas, so it is taken as level with them, which narrows the chemical potentials' range or fixes them.", "With the Fermi level at the valence-band top, the formation energy is 4.36 eV at a charge of −1. By these runs that charge is never stable, and in a larger cell the defect may not keep it.", "N₂ is taken as no richer than at 1000 K and 1 bar, and all else is at 0 K. No growth is in equilibrium with so unstable a crystal. ", "HSE06 often makes so wide a gap too narrow, by a few tenths of an eV or, in the widest, by over 2 eV, so levels may lie further from one edge or both than is given, and one just inside the true gap may be missed. The edges' error also passes into the formation energies of charged states, and of those with a shallow or localised carrier.", "The chemical potentials rest on energies at 0 K in r²SCAN, by our DFT code, of the elements, the host and any competing phases, each relaxed within its symmetry and searched for lower magnetic states in small cells. Those phases were picked from lists of known and predicted crystals by earlier calculations and learned potentials' estimates, so one may have been missed. Unmeasured cells that seem to be only the host with a little of the guest weren't counted."], "on HSE06": ["Our DFT code then relaxed the perfect cell and three of the defect's structures in HSE06, on the same lattice. The perfect cell's atoms moved by up to 0.01 Å, which gained 0.02 eV, and the defect's structures were given the same moves beforehand. The valence-band top and the gap of 3.73 eV are HSE06's by our DFT code for the crystal's own cell, whose atoms were relaxed likewise, but on a k-mesh and with its symmetry kept. That widened the gap by 0.02 eV.", "At each structure's end our DFT code searched for a lower electronic state, with the net spin free. The atoms were held in that search, so it can miss a state that is lower only once they have moved. For the states that count it found none more than 0.03 eV lower.", "With r²SCAN, VASP also relaxed the states that are stable or nearly so in a larger supercell, of 144 atoms whose images lie 12.4 Å apart, and corrected them likewise. That changed their energies by −0.05 eV at +1. HSE06 wasn't run in that cell, and its energies at those charges are given the same changes. Any other charge takes the change of the nearest one that was repeated.", "As the Fermi level rises through the gap, the defect's charge goes from +1 to 0. (+1/0) is shallow: no deeper state of its electron was found, and a hydrogen-like model with a calculated band mass of 0.29 free-electron masses binds it by roughly 0.037 eV. No negative state was found to be stable in the gap (though the crossing (+1/−1) lies only 0.46 eV inside the conduction band).", "Counting from the valence-band top, the study from r²SCAN's energies, in HSE06's gap of 3.71 eV on r²SCAN's structure, has (+1/0) shallow, about 0.037 eV from the conduction-band bottom by a hydrogen-like model.", "At a charge of +1, it has 4 N at 1.84 to 1.91 Å, where Y had 4 N at 2.12 to 2.21 Å.", "The defect's own relaxation in HSE06 gained 0.01 eV at +1, 0.25 eV at 0 and 0.02 eV at −1.", "A shallow level's depth isn't the hybrid's own, since the model takes the mass and permittivity that the study in r²SCAN used. HSE06 often makes so wide a gap too narrow, by a few tenths of an eV or, in the widest, by over 2 eV, so levels may lie further from one edge or both than is given, and one just inside the true gap may be missed."], "on DD-RSH-CAM": ["Our DFT code then relaxed the perfect cell and three of the defect's structures in DD-RSH-CAM, on the same lattice. The perfect cell's atoms moved by up to 0.01 Å, which gained 0.03 eV, and the defect's structures were given the same moves beforehand. The valence-band top and the gap of 4.26 eV are DD-RSH-CAM's by our DFT code for the crystal's own cell, whose atoms were relaxed likewise, but on a k-mesh and with its symmetry kept. That widened the gap by 0.04 eV. DD-RSH-CAM's share of exact exchange falls from 100% at short range to 20% at long range, which is the inverse of the crystal's electronic permittivity, and is half way between at 0.3 Å.", "At each structure's end our DFT code searched for a lower electronic state, with the net spin free. The atoms were held in that search, so it can miss a state that is lower only once they have moved. For the states that count it found none more than 0.03 eV lower.", "With r²SCAN, VASP also relaxed the states that are stable or nearly so in a larger supercell, of 144 atoms whose images lie 12.4 Å apart, and corrected them likewise. That changed their energies by −0.05 eV at +1. DD-RSH-CAM wasn't run in that cell, and its energies at those charges are given the same changes. Any other charge takes the change of the nearest one that was repeated.", "As the Fermi level rises through the gap, the defect's charge goes from +1 to 0. (+1/0) is shallow: no deeper state of its electron was found, and a hydrogen-like model with a calculated band mass of 0.29 free-electron masses binds it by roughly 0.037 eV. No negative state was found to be stable in the gap (though the crossing (+1/−1) lies only 0.46 eV inside the conduction band).", "Counting from the valence-band top, the study from r²SCAN's energies, in HSE06's gap of 3.7 eV, has (+1/0) shallow, about 0.037 eV from the conduction-band bottom by a hydrogen-like model.", "At a charge of +1, it has 4 N at 1.84 to 1.91 Å, where Y had 4 N at 2.12 to 2.21 Å.", "In DD-RSH-CAM some of the charge is in a band at a charge of 0, so that state is left out.", "The defect's own relaxation in DD-RSH-CAM gained 0.01 eV at +1 and 0.03 eV at −1.", "These further numbers aren't settled. A state at a charge of 0 isn't counted, since some of the charge is in a band. If it is counted, then by DD-RSH-CAM's own states, at +1, 0 and −1, (+1/0) lies 0.32 eV inside the conduction band. The energy of so spread an electron depends on the cell. At its one k-point, the perfect crystal's lowest empty level lies 0.88 eV above the conduction-band bottom, and the electron gains up to 0.37 eV by exchange with itself.", "A shallow level's depth isn't the hybrid's own, since the model takes the mass and permittivity that the study in r²SCAN used."]}, "run_times": ["HSE06 single point, with a search for lower states, in our DFT code (72 atoms): 175 s on 8 vCPUs (AMD EPYC).", "HSE06 relaxation, with a search for lower states, in our DFT code, 4 runs (72 atoms): 117 to 924 s each on 8 vCPUs (AMD EPYC, Intel Xeon).", "HSE06 band edges of the host in our DFT code (8 atoms): 15 s on 16 vCPUs (AMD EPYC).", "HSE06 relaxation of the host's own cell in our DFT code (8 atoms): 34 s on 8 vCPUs (AMD EPYC).", "HSE06 band edges of the host in our DFT code (8 atoms): 35 s on 8 vCPUs (Intel Xeon).", "DD-RSH-CAM single point, with a search for lower states, in our DFT code (72 atoms): 261 s on 8 vCPUs (AMD EPYC).", "DD-RSH-CAM relaxation, with a search for lower states, in our DFT code, 4 runs (72 atoms): 179 to 1,232 s each on 8 vCPUs (AMD EPYC, Intel Xeon).", "DD-RSH-CAM band edges of the host in our DFT code (8 atoms): 25 s on 16 vCPUs (AMD EPYC).", "DD-RSH-CAM relaxation of the host's own cell in our DFT code (8 atoms): 42 s on 8 vCPUs (AMD EPYC).", "DD-RSH-CAM band edges of the host in our DFT code (8 atoms): 39 s on 8 vCPUs (AMD EPYC).", "HSE06 single point of a reference in our DFT code, 2 runs (2 atoms): 21 to 66 s each on 8 vCPUs (AMD EPYC, Intel Xeon).", "r²SCAN single point, with a search for lower states, in our DFT code, 2 runs (72 atoms): 29 to 50 s each on 8 vCPUs (AMD EPYC, Intel Xeon).", "r²SCAN single point of a reference in our DFT code, 2 runs (2 atoms): 3 to 10 s each on 8 vCPUs (AMD EPYC, Intel Xeon)."]}